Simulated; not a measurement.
{"material": "amorphous CaGeO₃ on 4H-SiC", "family": "amorphous insulators on GaN and silicon carbide", "design": {"channel": "4H-SiC", "host": "Ca", "guest": "Ge", "share": 0.5, "nitrogen": 0}, "what": "one cell of amorphous CaGeO₃", "formula": "Ca23Ge23O69", "method": "Quenched from the melt with the learned potential PET-MAD, which also gave the vibrations, and relaxed with its cell in r²SCAN (our DFT code). The gap with vibrations is from one snapshot, so its difference from the gap at rest is noisy. A gap is at Γ. It passes over one filled level for every 20 anions, and up to as many empty ones that are spread over fewer than ten atoms. The optical permittivity is from r²SCAN in VASP.", "check_against_measurements": {"summary": "Barriers for holes were compared with 18 photoemission values from three groups, mostly of simple oxides on GaN. A change of insulator within one group's values was 0.63 eV off, against 1.03 eV for predicting no change, but among the metal oxides alone it was hardly better than predicting no change. Barriers for electrons failed the same check (1.6 eV off, no better than no change), and oxynitrides, the interface's own dipole and the other properties are unchecked.", "properties": {"barrier for holes": {"bar": "missed, with an error in a change of 0.63 eV, where 0.5 was allowed and predicting no change gives 1.03", "least_change_taken_as_resolved": "0.65 eV"}}, "failed": {"barrier for electrons": "an error in a change of 1.63 eV, against a bar of 0.50 and 1.60 for predicting no change"}}, "known_limit": "Against 12 measured cases on GaN and SiC, ten of this method's conduction edges were within about 0.8 eV, as often high as low. MgO's was about 3 eV too low, and that of an oxide of Al and Ti 1.5 eV too high. So a change in the barrier for electrons between insulators was no better than predicting none.", "caveats": ["By our own rule, a cell is partly crystallised if its cations' strongest Bragg peak is over half a perfect crystal's. Glassy ones have 0.15 to 0.4 of it, and some lie between.", "The hybrid's gaps of these glasses can miss those of real films by about 2 eV either way. Silica's is 9.9 eV against a measured 8.9 (Afanas'ev and Stesmans, 2000), and MgO's barriers on GaN are 2.3 eV for holes and 0.1 for electrons, against a measured 1.2 and 2.8 (Supardan and colleagues, 2019)."], "quench_ps": 14.1, "partly_crystallised": false, "density_g_cm3": 3.712, "optical_permittivity_zz": 2.967, "gap_ev": {"r2scan": 3.646, "hse06": 4.769, "dielectric_dependent_pbe0": 6.383, "dielectric_dependent_pbe0_with_vibrations": 6.095}, "cations": {"Ca": {"anions_around": 6.043, "median_bond_angstrom": 2.381}, "Ge": {"anions_around": 4.217, "median_bond_angstrom": 1.767}}, "largest_force_left_ev_angstrom": 0.298, "structure_from_learned_potential": {"lattice_angstrom": [[11.975, 0.0, 0.0], [0.0, 11.975, 0.0], [0.0, 0.0, 11.975]], "sites_fractional": [["Ge", 0.7629, 0.4518, 0.9475], ["Ca", 0.5386, 0.2441, 0.6187], ["Ca", 0.9541, 0.9762, 0.8867], ["Ca", 0.6709, 0.983, 0.7092], ["Ge", 0.4165, 0.0037, 0.7748], ["O", 0.2752, 0.4741, 0.7778], ["O", 0.9672, 0.7166, 0.6194], ["O", 0.8878, 0.2567, 0.648], ["Ge", 0.1011, 0.6898, 0.6809], ["Ge", 0.3251, 0.6816, 0.0345], ["O", 0.2751, 0.5274, 0.4271], ["O", 0.3729, 0.3023, 0.9108], ["Ca", 0.749, 0.7697, 0.9491], ["O", 0.509, 0.8857, 0.7926], ["O", 0.3947, 0.9223, 0.3118], ["O", 0.3531, 0.7484, 0.9036], ["O", 0.5563, 0.5899, 0.5228], ["O", 0.3929, 0.772, 0.1352], ["O", 0.2157, 0.7452, 0.2868], ["Ca", 0.5691, 0.581, 0.1013], ["O", 0.6762, 0.1203, 0.5644], ["Ge", 0.0335, 0.4934, 0.3534], ["Ca", 0.1187, 0.9639, 0.6328], ["Ca", 0.9107, 0.2792, 0.4491], ["O", 0.6378, 0.4277, 0.0092], ["O", 0.3849, 0.5527, 0.0443], ["Ge", 0.8714, 0.4498, 0.1974], ["O", 0.6817, 0.7533, 0.1392], ["O", 0.18, 0.6957, 0.0324], ["Ca", 0.2711, 0.4094, 0.0299], ["O", 0.1398, 0.8076, 0.7527], ["Ge", 0.0279, 0.2179, 0.671], ["Ca", 0.2091, 0.8633, 0.9168], ["O", 0.7747, 0.5662, 0.8582], ["O", 0.8591, 0.3052, 0.1875], ["O", 0.1982, 0.6294, 0.5916], ["O", 0.1683, 0.8241, 0.4921], ["Ge", 0.5981, 0.0444, 0.4717], ["O", 0.3067, 0.9796, 0.6795], ["Ge", 0.1687, 0.0599, 0.0841], ["O", 0.3574, 0.0323, 0.9066], ["Ca", 0.5699, 0.8762, 0.227], ["O", 0.7437, 0.7859, 0.6856], ["Ca", 0.2246, 0.2863, 0.5191], ["Ge", 0.4934, 0.6447, 0.4041], ["O", 0.057, 0.1339, 0.7815], ["O", 0.2305, 0.9353, 0.1339], ["O", 0.8063, 0.0029, 0.1979], ["O", 0.4087, 0.3411, 0.4071], ["Ge", 0.132, 0.4405, 0.7855], ["Ca", 0.9729, 0.8034, 0.4359], ["O", 0.8261, 0.1473, 0.3687], ["O", 0.2788, 0.3978, 0.2163], ["O", 0.8329, 0.3383, 0.8707], ["O", 0.89, 0.4559, 0.3623], ["O", 0.4936, 0.6611, 0.7303], ["Ca", 0.0507, 0.7251, 0.1717], ["Ge", 0.3519, 0.4547, 0.3263], ["O", 0.8887, 0.6906, 0.0701], ["O", 0.7468, 0.9501, 0.8947], ["O", 0.8845, 0.4592, 0.0367], ["O", 0.5748, 0.7053, 0.949], ["O", 0.0198, 0.502, 0.2025], ["O", 0.129, 0.0296, 0.9492], ["O", 0.9704, 0.9635, 0.3233], ["Ge", 0.2157, 0.6861, 0.4415], ["O", 0.0931, 0.3558, 0.672], ["O", 0.3703, 0.7151, 0.4627], ["Ca", 0.2289, 0.1652, 0.8562], ["Ge", 0.3048, 0.8478, 0.2301], ["Ca", 0.3656, 0.9094, 0.5024], ["O", 0.6497, 0.0174, 0.3364], ["O", 0.2453, 0.185, 0.0802], ["O", 0.049, 0.1108, 0.1608], ["O", 0.5537, 0.9218, 0.5382], ["O", 0.5815, 0.7424, 0.3491], ["O", 0.1098, 0.3772, 0.9147], ["Ca", 0.1552, 0.2561, 0.25], ["Ge", 0.3716, 0.3565, 0.7751], ["Ca", 0.9597, 0.6074, 0.9268], ["Ge", 0.9529, 0.9913, 0.178], ["O", 0.092, 0.3656, 0.3957], ["O", 0.31, 0.2538, 0.6915], ["O", 0.2714, 0.1723, 0.3598], ["Ge", 0.7386, 0.0869, 0.9432], ["O", 0.4767, 0.4169, 0.6985], ["O", 0.6332, 0.1262, 0.033], ["O", 0.7554, 0.5445, 0.2009], ["O", 0.4731, 0.1288, 0.4589], ["O", 0.0691, 0.5733, 0.774], ["O", 0.7369, 0.1461, 0.8022], ["O", 0.8891, 0.7266, 0.2934], ["Ca", 0.4492, 0.1666, 0.029], ["Ca", 0.6365, 0.539, 0.7081], ["Ca", 0.7076, 0.1787, 0.2075], ["Ge", 0.4892, 0.7478, 0.8432], ["O", 0.686, 0.3559, 0.6801], ["O", 0.0753, 0.6265, 0.3993], ["O", 0.462, 0.5493, 0.2919], ["O", 0.4914, 0.1945, 0.2222], ["O", 0.8035, 0.8996, 0.4565], ["O", 0.9994, 0.8962, 0.0832], ["O", 0.8719, 0.1148, 0.9953], ["Ca", 0.3794, 0.5717, 0.6217], ["Ca", 0.9538, 0.2769, 0.0112], ["O", 0.9354, 0.9414, 0.6896], ["O", 0.0758, 0.1647, 0.5456], ["Ca", 0.6733, 0.7775, 0.5113], ["Ge", 0.8012, 0.6879, 0.1876], ["Ge", 0.8849, 0.8068, 0.7118], ["Ge", 0.4128, 0.2007, 0.3423], ["Ge", 0.7797, 0.2749, 0.7483], ["Ge", 0.817, 0.0034, 0.3561], ["O", 0.9183, 0.7764, 0.8508], ["O", 0.5137, 0.1025, 0.7378]]}, "structure_after_r2scan": {"lattice_angstrom": [[12.223, -0.207, 0.087], [-0.207, 11.284, 0.494], [0.087, 0.494, 12.013]], "sites_fractional": [["Ge", 0.7724, 0.4216, 0.9834], ["Ca", 0.5395, 0.3334, 0.6066], ["Ca", 0.9467, 0.9747, 0.8571], ["Ca", 0.6497, 0.0441, 0.693], ["Ge", 0.4032, 0.0238, 0.7324], ["O", 0.2902, 0.4874, 0.8032], ["O", 0.9765, 0.7051, 0.6203], ["O", 0.8899, 0.2715, 0.6539], ["Ge", 0.1108, 0.6838, 0.6768], ["Ge", 0.3382, 0.6428, 0.0019], ["O", 0.2735, 0.5263, 0.428], ["O", 0.3568, 0.2657, 0.905], ["Ca", 0.7419, 0.7752, 0.9188], ["O", 0.5083, 0.9146, 0.7766], ["O", 0.4418, 0.9026, 0.2585], ["O", 0.3582, 0.7263, 0.866], ["O", 0.5265, 0.5238, 0.5103], ["O", 0.415, 0.7355, 0.0922], ["O", 0.2594, 0.722, 0.2719], ["Ca", 0.5709, 0.5733, 0.0844], ["O", 0.6474, 0.2002, 0.526], ["Ge", 0.0208, 0.4908, 0.3847], ["Ca", 0.1335, 0.9555, 0.5879], ["Ca", 0.8038, 0.3189, 0.4737], ["O", 0.6576, 0.3704, 0.0565], ["O", 0.405, 0.5118, 0.0191], ["Ge", 0.8621, 0.4474, 0.2192], ["O", 0.7082, 0.7723, 0.1068], ["O", 0.199, 0.6666, 0.0141], ["Ca", 0.2838, 0.3477, 0.0641], ["O", 0.1467, 0.8129, 0.7337], ["Ge", 0.0239, 0.2266, 0.6845], ["Ca", 0.2161, 0.8486, 0.8998], ["O", 0.7635, 0.5671, 0.9246], ["O", 0.8012, 0.3178, 0.277], ["O", 0.2013, 0.621, 0.5895], ["O", 0.1993, 0.8294, 0.4654], ["Ge", 0.5848, 0.0928, 0.45], ["O", 0.3183, 0.9881, 0.6249], ["Ge", 0.1447, 0.0098, 0.0937], ["O", 0.3249, 0.0191, 0.8567], ["Ca", 0.6273, 0.8855, 0.2367], ["O", 0.7543, 0.7498, 0.6925], ["Ca", 0.2312, 0.3139, 0.5232], ["Ge", 0.4999, 0.6289, 0.401], ["O", 0.0151, 0.1623, 0.8207], ["O", 0.2792, 0.9269, 0.095], ["O", 0.8274, 0.0051, 0.2341], ["O", 0.3735, 0.3399, 0.3757], ["Ge", 0.1524, 0.4396, 0.8071], ["Ca", 0.936, 0.7561, 0.4376], ["O", 0.8694, 0.1423, 0.4396], ["O", 0.2416, 0.4633, 0.2013], ["O", 0.8521, 0.3693, 0.8676], ["O", 0.8826, 0.5051, 0.4148], ["O", 0.5138, 0.6978, 0.6822], ["Ca", 0.1023, 0.6694, 0.1766], ["Ge", 0.3318, 0.4771, 0.3054], ["O", 0.9369, 0.6945, 0.0705], ["O", 0.7537, 0.974, 0.8708], ["O", 0.8905, 0.4163, 0.0708], ["O", 0.5784, 0.692, 0.9023], ["O", 0.0028, 0.4873, 0.2342], ["O", 0.0988, 0.9822, 0.958], ["O", 0.983, 0.9603, 0.3769], ["Ge", 0.2318, 0.685, 0.4305], ["O", 0.123, 0.3479, 0.6973], ["O", 0.3901, 0.7123, 0.4587], ["Ca", 0.1986, 0.1561, 0.8709], ["Ge", 0.3466, 0.8221, 0.1886], ["Ca", 0.375, 0.9221, 0.4572], ["O", 0.6693, 0.0619, 0.3372], ["O", 0.2139, 0.1487, 0.0566], ["O", 0.0283, 0.0864, 0.1627], ["O", 0.5615, 0.9627, 0.5372], ["O", 0.606, 0.7308, 0.3677], ["O", 0.1226, 0.3648, 0.9354], ["Ca", 0.0497, 0.1646, 0.3804], ["Ge", 0.3889, 0.3683, 0.7947], ["Ca", 0.9594, 0.5909, 0.9303], ["Ge", 0.9648, 0.9459, 0.2319], ["O", 0.0707, 0.3574, 0.4355], ["O", 0.3564, 0.3447, 0.6536], ["O", 0.2343, 0.1449, 0.3715], ["Ge", 0.714, 0.0968, 0.94], ["O", 0.5137, 0.44, 0.7706], ["O", 0.6025, 0.0781, 0.0326], ["O", 0.7697, 0.5641, 0.2018], ["O", 0.4522, 0.1168, 0.4011], ["O", 0.076, 0.5684, 0.7852], ["O", 0.7029, 0.1939, 0.809], ["O", 0.8919, 0.7878, 0.2603], ["Ca", 0.4092, 0.096, 0.0293], ["Ca", 0.6524, 0.5692, 0.758], ["Ca", 0.7065, 0.1928, 0.1688], ["Ge", 0.4899, 0.7596, 0.8075], ["O", 0.7169, 0.4075, 0.6625], ["O", 0.0853, 0.6348, 0.388], ["O", 0.4594, 0.5599, 0.2775], ["O", 0.399, 0.2188, 0.177], ["O", 0.7868, 0.8819, 0.4647], ["O", 0.081, 0.8779, 0.1753], ["O", 0.8182, 0.1569, 0.0166], ["Ca", 0.3817, 0.5694, 0.6242], ["Ca", 0.9843, 0.2391, 0.0116], ["O", 0.9409, 0.9426, 0.6688], ["O", 0.094, 0.1558, 0.5848], ["Ca", 0.6399, 0.7864, 0.5431], ["Ge", 0.8269, 0.7086, 0.1593], ["Ge", 0.8912, 0.798, 0.7011], ["Ge", 0.3589, 0.2005, 0.315], ["Ge", 0.7886, 0.3133, 0.7509], ["Ge", 0.8211, 0.0144, 0.3866], ["O", 0.9184, 0.7698, 0.844], ["O", 0.4946, 0.1432, 0.7074]]}, "run_times": ["r²SCAN and HSE06 on the channel's crystal in our DFT code (8 atoms): 8 s on 16 vCPUs (Intel Xeon).", "melt, quench and vibrations of the glass with PET-MAD, 6 runs (115 atoms): 1,063 to 2,208 s each on 4 vCPUs (AMD EPYC, Intel Xeon).", "r²SCAN relaxation of the glass in our DFT code, 6 runs (115 atoms): 209 to 1,863 s each on 16 vCPUs (Intel Xeon).", "levels of the glass in our DFT code, once with HSE06 and twice with dielectric-dependent PBE0, 6 runs (115 atoms): 537 to 1,108 s each on 16 vCPUs (Intel Xeon).", "melt and quench of the insulator on the channel with PET-MAD, 10 runs (285 atoms): 539 to 1,440 s each on 16 vCPUs (AMD EPYC, Intel Xeon).", "r²SCAN relaxation of the stack in our DFT code, 10 runs (381 atoms): 251 to 680 s each on 16 vCPUs (Intel Xeon)."]}